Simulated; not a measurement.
{"formula": "SrGaSn", "space_group": "P6_3/mmc", "property": "optical response and colour of a metal", "method": {"name": "r²SCAN", "program": "dft", "known_error": "In our tests on 21 metals, its reflectance near 633 nm missed the measured one by 4 percentage points in the median, but by 19 to 28 in copper, TiN and AuAl₂, and in an earlier test by 38 in VN."}, "notes": ["The spectrum is that of independent particles, without local fields or spin–orbit coupling. The free electrons' damping isn't calculated, but taken as 0.1 eV. The transitions between bands are smeared by 0.1 eV, and their lifetimes, which would smooth peaks and dips, are left out.", "A reflectance is a flat surface's at normal incidence, and the colour is that of its mirror reflection in daylight. They and ε are means over polarisations. The film is free-standing and has that mean ε, and the sunlight is AM1.5G. The sphere is far smaller than the wavelength, and a value for a range is a mean over photon energy.", "The lowest plasmon is taken as the first energy at which ε₁ rises through zero with an ε₂ under 2, or under 5 if that zero is sharp. The strongest peak of energy loss can lie far higher. Over 8 eV ε₁ often grazes zero, so the plasmon can be many eV wide, and another zero could have counted. Its energy hasn't been tested against measurement."], "values": {"unscreened_plasma_energy_of_free_electrons_eV": 1.92, "least_unscreened_plasma_energy_over_polarisations_eV": 1.62, "polarisation_of_plasmon_and_onset": "along c", "lowest_plasmon_eV": 12.11, "interband_onset_eV": null, "reflectance_percent": {"450 nm": 54, "550 nm": 56, "633 nm": 53, "650 nm": 54}, "permittivity_at_633_nm": {"ε1": 10, "ε2": 22}, "interband_ε2": {"0.5 eV": 2.9, "0.75 eV": 4.6, "1 eV": 8.1, "1.25 eV": 21, "1.5 eV": 27, "2 eV": 22, "3 eV": 16, "5 eV": 6.4}, "colour_CIELAB": {"L*": 79, "a*": -1, "b*": 0, "C*": 1}, "sunlight_absorbed_by_an_opaque_piece_percent": 47, "daylight_through_a_10_nm_film_percent": 17, "width_of_hyperbolic_range_eV": 0.0, "absorption_of_a_small_sphere_in_water_um2_per_um3": {"400 to 700 nm": 14, "700 to 1350 nm": 2.4}, "mean_interband_ε2_from_800_to_2500_nm": 13}, "structure": {"cell": {"a": 4.56, "c": 18.935}, "sites": [["Sr", "2a", 0, 0, 0], ["Sr", "2b", 0, 0, 0.25], ["Ga", "4f", "1/3", "2/3", 0.1607], ["Sn", "4f", "1/3", "2/3", 0.6164]], "relaxed_in": "r²SCAN", "starting_structure": "a measured one from the Crystallography Open Database"}, "ground_state": {"method": "r²SCAN", "program": "dft", "energy_above_hull_meV_per_atom": 0, "magnetic_order": "none"}, "notes_on_the_results": {"notes": ["The free electrons' plasma energy is 1.92 eV (1.6 across c and 2.4 along c). The plasmon is given for light polarised along c, where the crystal conducts best. That polarisation's ε₁ first rises through zero at 0.48 eV, but with an ε₂ of 7.5 that is too damped to count as a plasmon. The lowest zero that is sharp, or has little loss, is the plasmon at 12.11 eV.", "Up to 8 eV, the mean ε₂ of the transitions between bands has local peaks of 27 at 1.6 eV and 27 at 2.3 eV. For light polarised along c, the ε₂ of the transitions between bands is already over 1 at 0.3 eV, the lowest energy that is looked at, so no onset is given. A clear window, in which it stays under 1 just above the plasmon, is looked for only where the plasmon lies under 5 eV.", "At 633 nm, by axis, ε is 17 + 26i across c and −3.6 + 13i along c.", "The absorption of a small sphere of it in water has no strong, clear peak between 0.5 and 5 eV, but rises to 79 μm² per μm³ by 5 eV. The sphere's plasmon needs ε₁ near −3.5 and a small ε₂.", "From 2.60 eV to 4.32 eV, ε₁ is negative for one polarisation and positive for another, and that is the widest of several such stretches. But to count as hyperbolic it has to be larger in size than ε₂ in both, and no such range is 0.05 eV wide. Within that stretch it comes nearest at 3.36 eV, where ε is −5.6 + 16i across c and 2.8 + 7.7i along c."]}, "run_times": {"this_property": ["r²SCAN single point with independent-particle optics (12 atoms, 300 k-points, 113 empty bands): 43 min on 4 vCPUs (AMD EPYC)."]}}